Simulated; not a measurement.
{"formula": "K3PdO2", "space_group": "Pnnm", "property": "magnetic ground state among collinear orders", "method": {"name": "r²SCAN", "program": "dft", "known_error": "On insulators without a U in our tests, it told rightly whether a magnet has a net moment or is an antiferromagnet in 124 of 135, missed measured ordered moments by 0.4 μB on average, and gave an order to 9 of 22 that really have none. Its competing phases and elements may have used any of our builds. Put on one zero, their energies agreed within 0.13 meV per atom in nine of ten, but about one magnetic run in fifty ended in another state."}, "notes": ["The moments are spins alone, and a site's is that within a sphere whose radius is about 0.4 of its atom's shortest bond."], "caution": "Some of these results are doubtful; see the notes after them.", "structure": {"cell": {"a": 5.802, "b": 10.703, "c": 4.286}, "sites": [["K", "2a", 0, 0, 0], ["K", "4g", 0.3951, 0.2314, 0], ["Pd", "2c", 0, 0.5, 0], ["O", "4g", 0.2581, 0.6164, 0]], "relaxed_in": "r²SCAN", "starting_structure": "a calculated one from the Alexandria database"}, "values": {"magnetic_order": "antiferromagnetic", "kind_of_order_is_decided_in_this_method": false, "net_moment_μB_per_formula_unit": 0.0, "site_moments_μB": {"Pd": [0.46, -0.46], "O": [0.22, -0.22]}, "list_of_orders": [{"order": "the ground state's order (spins opposed in all of the Pd–Pd pairs at 4.29 Å, none at 5.80 Å and half at 6.45 Å)", "energy_meV_per_magnetic_atom": -0.9}, {"order": "spins opposed in all of the Pd–Pd pairs at 4.29 Å, all at 5.80 Å and half at 6.45 Å", "energy_meV_per_magnetic_atom": -0.4}, {"order": "spins opposed in none of the Pd–Pd pairs at 4.29 Å, none at 5.80 Å and all at 6.45 Å", "energy_meV_per_magnetic_atom": 0.0}, {"order": "spins opposed in none of the Pd–Pd pairs at 4.29 Å, none at 5.80 Å and half at 6.45 Å", "energy_meV_per_magnetic_atom": 0.0}, {"order": "parallel spins", "energy_meV_per_magnetic_atom": 0}]}, "ground_state": {"method": "r²SCAN", "program": "dft", "energy_above_hull_meV_per_atom": 59}, "notes_on_the_results": {"notes": ["By their coarse meshes of k-points, the list's energies can be several meV off.", "Another structure of this formula, one built by analogy in space group P4_12_12, lies 12 meV per atom below the crystal.", "The magnetic order is undecided, since the lowest states are too close to rank with confidence. One of them has a net moment of 1.0 μB per formula unit, and the values are for another. Spins are opposed in all of the Pd–Pd pairs at 4.29 Å and in none at 5.80 Å. The spins form (001) layers 2.1 Å apart, two up and two down.", "This is the lowest state found from seven collinear starts. The list's distances and energies, per Pd, are from rougher runs with fewer k-points, on the structure relaxed from parallel spins. With the full k-points, and relaxed only where that promised a gain, this state lies 0.9 meV per Pd below parallel spins. Relaxing this order promised next to no gain, so its structure is the one to which the parallel start relaxed. The gap depends on the order: in r²SCAN and on the same k-points, another state, with a net moment of 1.0 μB per formula unit, has a gap that is 0.13 eV narrower. The list leaves out further states, from +0.9 up.", "Without a U, the gap in r²SCAN of a compound with moments on an open d shell can be several times too narrow."]}}